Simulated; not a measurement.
{"formula": "Ca2AuGa3", "space_group": "Fmmm", "property": "electric field gradients and quadrupole couplings", "method": {"name": "r²SCAN", "program": "dft", "known_error": "These runs use's own PAW data, which differ from the ground state's."}, "notes": ["The gradients are for atoms at rest. Vzz is the tensor's principal value of largest size. A coupling is the size of eQVzz/h, for the isotope's tabulated quadrupole moment Q (Stone, IAEA, INDC(NDS)-0833, 2021). A site's number counts its element's sites in the structure's order.", "Spin–orbit coupling is left out, which can move the gradients at and beside Au. In our tests it moved some heavy elements' by next to nothing, and Bi's in Bi₂Se₃ by over half."], "caution": "Some of these results are doubtful; see the notes after them.", "structure": {"cell": {"a": 7.449, "b": 8.957, "c": 15.54}, "sites": [["Ca", "8f", 0.25, 0.25, 0.25], ["Ca", "8g", 0.2424, 0, 0], ["Au", "8i", 0, 0, 0.1676], ["Ga", "8i", 0, 0, 0.3349], ["Ga", "16m", 0, 0.2479, 0.4172]], "relaxed_in": "r²SCAN", "starting_structure": "a calculated one from the Alexandria database"}, "values": {"sites": {"Ca1": {"Vzz_1e21_V_per_m2": -0.49, "asymmetry": 0.76, "isotope": "43Ca", "quadrupole_coupling_size_MHz": 0.482, "highest_NQR_line_MHz": 0.097}, "Ca2": {"Vzz_1e21_V_per_m2": -0.59, "asymmetry": 0.17, "isotope": "43Ca", "quadrupole_coupling_size_MHz": 0.586, "highest_NQR_line_MHz": 0.125}, "Au": {"Vzz_1e21_V_per_m2": 41.0, "asymmetry": 0.05, "Vzz_axis": "along a", "isotope": "197Au", "quadrupole_coupling_size_MHz": 543, "highest_NQR_line_MHz": 272}, "Ga1": {"Vzz_1e21_V_per_m2": 12.2, "asymmetry": 0.25, "isotope": "69Ga", "quadrupole_coupling_size_MHz": 50.3, "highest_NQR_line_MHz": 25.4}, "Ga2": {"Vzz_1e21_V_per_m2": 10.5, "asymmetry": 0.25, "isotope": "69Ga", "quadrupole_coupling_size_MHz": 43.6, "highest_NQR_line_MHz": 22.0}}}, "ground_state": {"method": "r²SCAN", "program": "dft", "energy_above_hull_meV_per_atom": 26, "magnetic_order": "none"}, "notes_on_the_results": {"notes": ["By Löwdin's projections in the DFT code, Au's d orbitals hold 9.60 electrons, and dxy + dx²−y² − (dxz + dyz)/2 − dz² is −0.07, with z along the axis of Vzz. These counts move charge from anions to cations, so they compare only between sites with like neighbours, and to about 0.03 electron. A positive imbalance makes Vzz more positive, but uneven p orbitals, which aren't counted, often outweigh it.", "The gradient at Au is less sure than the known error says. Those of linear gold(I) were 11 to 38% too small, and those of square-planar gold(III) up to 1.9 mm/s off, most of all where the measured one is near zero.", "At Ca1, Ca2, Ga1 and Ga2, a coarser mesh of k-points may change the gradient by up to a quarter, or by 0.04 × 10²¹ V/m² where it is small.", "The remaining notes are on the crystal's structure and ground state.", "Another structure of this formula, one built by analogy with a form of Ca₂ZnGa₃, in space group Cm, lies 20 meV per atom below the crystal."]}, "run_times": {"this_property": ["r²SCAN single point with electric field gradients (12 atoms, 720 k-points): 96 s on 4 vCPUs (Intel Xeon).", "r²SCAN single point with electric field gradients on a coarser k-mesh as a check (12 atoms, 400 k-points): 53 s on 4 vCPUs (Intel Xeon).", "r²SCAN single point (12 atoms, 400 k-points): 13 s on 16 vCPUs (AMD EPYC).", "Together these used 13 vCPU-minutes."]}}